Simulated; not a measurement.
{"formula": "MoC", "space_group": "P6_3/mmc", "property": "relaxed structure and ground state", "method": {"name": "OFR2", "program": "VASP 6.6.1", "in_general": "The crystal is relaxed with density functional theory in VASP, a plane-wave PAW code, using OFR2, a meta-GGA functional that takes the density's Laplacian in place of the orbitals' kinetic energy, with spin. DFT starts from a learned potential's guess (PET-MAD or PET-OMat) where that lies near the starting structure, and from the starting structure too where the guess goes far. A few collinear magnetic orders are tried wherever a moment survives, and the relaxation keeps the starting symmetry unless such an order lowers it. All this is at 0 K, for perfectly ordered crystals, without zero-point energy, spin–orbit coupling, a Hubbard U or long-range dispersion forces. VASP gives the energies, forces and stresses, and our own optimiser moves the atoms and the cell, with the stress corrected for the finite cutoff. In our tests 14 of 17 magnets with up to four atoms gave a result, for 4 to 38 core-hours each, and most larger ones hadn't after three hours on 16 CPUs. Its stress missed its energy's slope by enough to move the volumes of elemental H, Mn and Fe by 4 to 5%, and its forces on Zr were noisy by up to 0.08 eV/Å. Two elements that it doesn't take here converged in it to energies that seem too low by over 0.1 eV per atom, and a compound could do the same.", "caveats": ["In our tests this functional took one or more elements, which it isn't run on, to energies that seem too low by over 0.1 eV per atom. A compound could do the same."]}, "values": {"volume_Å3_per_atom": 10.42, "density_g_per_cm3": 8.61, "formation_energy_eV_per_atom": -0.014, "band_gap_eV": 0.0, "magnetic_order": "none"}, "structure": {"cell": {"a": 3.008, "c": 10.632}, "sites": [["Mo", "4f", "1/3", "2/3", 0.62], ["C", "2a", 0, 0, 0], ["C", "2c", "1/3", "2/3", 0.25]], "relaxed_in": "OFR2", "starting_structure": "a calculated one from the Materials Project", "before_relaxation": {"space_group": "P6_3/mmc", "cell": {"a": 2.993, "c": 10.93}, "sites": [["Mo", "4f", "1/3", "2/3", 0.6212], ["C", "2a", 0, 0, 0], ["C", "2c", "1/3", "2/3", 0.25]]}}, "notes_on_the_results": {"notes": ["Relaxed MoC: space group P6_3/mmc, 8 atoms in the primitive cell, 10.42 Å³ per atom, 8.61 g/cm³", "Neighbours: Mo has 6 C (3 at 2.16 and 3 at 2.22 Å) and 10 Mo (1 at 2.76, 6 at 3.01 and 3 at 3.09 Å) [MoC₆ octahedron, angles 85 to 93°]. C1 has 6 Mo at 2.16 Å. C2 has 6 Mo at 2.22 Å.", "DFT ends in this structure both from the starting structure and from a learned potential's guess.", "Formation energy: −0.014 eV per atom, from bcc Mo (space group Im-3m) and graphite (space group P6_3/mmc).", "Magnetism: no moments. No lower state came from starting with parallel spins.", "Band gap (OFR2): none, so it is a metal. The density of states at the Fermi level, averaged over about 0.1 eV, is 0.70 per eV per atom."]}, "run_times": {"this_calculation": ["The learned potential PET-MAD, first guess at the structure, which DFT may not use (8 atoms): 12 s on 4 vCPUs (AMD EPYC).", "VASP, OFR2 single point, 5 runs (8 atoms): from 1.7 min (363 k-points, light settings) to 3.0 min (363 k-points, spin-polarised, light settings) on 4 vCPUs (AMD EPYC), summing to 11 min.", "The learned potential PET-OMat, finite-difference Hessian to precondition DFT's relaxation, 3 runs (8 atoms): 8 to 11 s each on 4 vCPUs (AMD EPYC), summing to 28 s.", "VASP, OFR2 relaxation, 2 runs (8 atoms): 3.2 min (98 k-points, 3 steps) and 7.0 min (300 k-points, 6 steps) on 4 vCPUs (AMD EPYC).", "VASP, OFR2 relaxation (8 atoms, 676 k-points, 4 steps): 3.5 min on 16 vCPUs (AMD EPYC).", "VASP, OFR2 single point with band energies (8 atoms, 676 k-points, bands at 124 k-points): 2.0 min on 16 vCPUs (AMD EPYC).", "Together these used 2.9 vCPU-hours."]}}